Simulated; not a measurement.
{"formula": "La2YZrAs4", "space_group": "P2/m", "property": "optical response and colour of a metal", "method": {"name": "r²SCAN+rVV10", "program": "dft", "known_error": "In our tests on 21 metals, its reflectance near 633 nm missed the measured one by 4 percentage points in the median, but by 19 to 28 in copper, TiN and AuAl₂, and in an earlier test by 38 in VN."}, "notes": ["The spectrum is that of independent particles, without local fields or spin–orbit coupling. The free electrons' damping isn't calculated, but taken as 0.1 eV. The transitions between bands are smeared by 0.1 eV, and their lifetimes, which would smooth peaks and dips, are left out.", "A reflectance is a flat surface's at normal incidence, and the colour is that of its mirror reflection in daylight. They and ε are means over polarisations. The film is free-standing and has that mean ε, and the sunlight is AM1.5G. The sphere is far smaller than the wavelength, and a value for a range is a mean over photon energy. The dip is the lowest clear local minimum from 390 to 750 nm, and its place is only rough.", "r²SCAN+rVV10 misplaces the f levels of La, so the transitions from or to them are unreliable.", "The lowest plasmon is taken as the first energy at which ε₁ rises through zero with an ε₂ under 2, or under 5 if that zero is sharp. The strongest peak of energy loss can lie far higher."], "caution": "Some of these results are doubtful; see the notes after them.", "values": {"unscreened_plasma_energy_of_free_electrons_eV": 3.56, "least_unscreened_plasma_energy_over_polarisations_eV": 3.47, "polarisation_of_plasmon_and_onset": "none, as they are those of the mean ε", "lowest_plasmon_eV": 0.92, "interband_onset_eV": null, "width_of_clear_window_above_plasmon_eV": 0.08, "reflectance_percent": {"450 nm": 37, "550 nm": 39, "633 nm": 38, "650 nm": 38}, "permittivity_at_633_nm": {"ε1": 11, "ε2": 11}, "dip_in_reflectance": {"wavelength_nm": 420, "reflectance_percent": 35}, "interband_ε2": {"0.5 eV": 2.3, "0.75 eV": 1.2, "1 eV": 0.99, "1.25 eV": 5.5, "1.5 eV": 6.7, "2 eV": 11, "3 eV": 9.7, "5 eV": 9.8}, "colour_CIELAB": {"L*": 69, "a*": -1, "b*": 2, "C*": 3}, "sunlight_absorbed_by_an_opaque_piece_percent": 61, "daylight_through_a_10_nm_film_percent": 35, "width_of_hyperbolic_range_eV": 0.0, "absorption_of_a_small_sphere_in_water_um2_per_um3": {"400 to 700 nm": 12, "700 to 1350 nm": 4.9}, "mean_interband_ε2_from_800_to_2500_nm": 3.3}, "structure": {"cell": {"a": 7.182, "b": 4.137, "c": 7.228, "beta": 109.16}, "sites": [["La", "1a", 0, 0, 0], ["La", "1e", 0.5, 0.5, 0], ["Y", "1f", 0, 0.5, 0.5], ["Zr", "1g", 0.5, 0, 0.5], ["As", "2m", 0.2517, 0, 0.7294], ["As", "2n", 0.266, 0.5, 0.2751]], "relaxed_in": "r²SCAN+rVV10", "starting_structure": "a calculated one from the Alexandria database"}, "ground_state": {"method": "r²SCAN+rVV10", "program": "dft", "energy_above_hull_meV_per_atom": 23, "magnetic_order": "none"}, "notes_on_the_results": {"notes": ["The free electrons' plasma energy is 3.56 eV (3.6 along b, 3.6 at 25° from c and 3.5 at 44° from a). With the transitions between bands, the lowest plasmon lies at 0.92 eV, where the mean ε₁ rises through zero and ε₂, with the free electrons' part, is 2.4. With such a loss a zero counts only if its width is under a fifth of its energy, and this one's width is 0.11 eV, which depends on the assumed damping.", "Up to 8 eV, the mean ε₂ of the transitions between bands has local peaks of 12 at 2.4 eV and 11 at 4.0 eV. It is already over 1 at 0.3 eV, the lowest energy that is looked at, so no onset is given. But it falls under 1 higher up. Counting only energies below 5 eV, it stays there longest from 0.80 eV, and that stretch ends at 1.00 eV. It stays under 1 from the plasmon up to 1.00 eV, which is a clear window of 0.08 eV, less than the transitions are smeared by.", "Between 0.5 and 5 eV, a small sphere of it in water absorbs with its most prominent peak at 0.85 eV, where its cross-section for each volume is 29 μm² per μm³ and ε is −3.7 + 2.5i for the polarisation that absorbs most. By 5 eV that cross-section has risen further, to 47. The sphere's plasmon needs ε₁ near −3.5 and a small ε₂.", "From 4.95 eV to 6.09 eV, ε₁ is negative for one polarisation and positive for another. But to count as hyperbolic it has to be larger in size than ε₂ in both, and no such range is 0.05 eV wide. Within that stretch it comes nearest at 5.24 eV, where ε is −0.96 + 8.6i at 20° from a and 1.2 + 8.8i at 39° from c."]}, "run_times": {"this_property": ["r²SCAN+rVV10 single point with independent-particle optics (8 atoms, 288 k-points, 72-point k-mesh for the optics, 145 bands, k·p interpolation between the k-points): 28 s on 16 vCPUs (AMD EPYC)."]}}